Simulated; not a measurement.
{"formula": "Ba2Zn(BO3)2", "space_group": "R-3m", "property": "band gap", "method": {"name": "HSE06, without phonons or spin–orbit coupling, but for the values that name the coupling", "program": "dft"}, "caution": "The crystal's structure or ground state is in some doubt; see the notes after the results.", "structure": {"cell": {"a": 5.361, "c": 16.569}, "sites": [["Ba", "6c", 0, 0, 0.2239], ["Zn", "3a", 0, 0, 0], ["B", "6c", 0, 0, 0.4107], ["O", "18h", 0.1493, 0.8507, 0.5893]], "relaxed_in": "r²SCAN", "starting_structure": "a calculated one from the Open Quantum Materials Database"}, "values": {"band_gap_eV": 5.66, "gap_type": "direct", "valence_top_at": "Γ", "conduction_bottom_at": "Γ", "least_direct_gap_eV": 5.66, "band_gap_with_spin_orbit_eV": 5.66}, "ground_state": {"method": "r²SCAN", "program": "dft", "energy_above_hull_meV_per_atom": 22, "band_gap_eV": 4.5, "magnetic_order": "none"}, "notes_on_the_results": {"notes": ["Spin–orbit coupling doesn't change the gap in r²SCAN on this structure, and so is taken not to change HSE06's.", "The remaining notes are on the crystal's structure and ground state.", "The crystal lies 22 meV per atom above another structure of this formula, in space group Pca2_1."], "on_the_method": {"known_error": "In our tests on crystals other than halides to which it gave 4 to 6 eV, HSE06 missed 14 measured band gaps by 0.4 eV on average, nearly always too narrow, and 28 edges of absorption by as much, either way."}}, "run_times": {"this_property": ["HSE06 single point with band energies (11 atoms, 50 k-points, bands at 2 k-points): 11 s on 16 vCPUs (AMD EPYC).", "r²SCAN+SOC single point with band energies (11 atoms, 108 k-points, with a search for the band edges over many further k-points): 8 s on 16 vCPUs (AMD EPYC).", "Together these used 5.1 vCPU-minutes.", "Of these, the runs added for a study of the band edges with spin–orbit coupling (methods run: r²SCAN+SOC) used 2.1 vCPU-minutes.", "A calculation may also rest on runs that weren't added for it."]}}